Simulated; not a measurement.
{"formula": "Ti4Pd5Ag", "space_group": "P4/mmm", "property": "altermagnetism and spin splitting", "method": {"name": "r²SCAN", "program": "dft", "known_error": "Its classing of a given order agreed with a second analysis for all 137 antiferromagnets in our tests, so it is as sure as the calculated order and structure."}, "notes": ["In the calculated order, spins are parallel out to 2.85 Å, and opposed in all of the Ti1–Ti1 pairs at 3.82 Å and in all of the Ti1–Ti2 pairs at 3.82 Å. An element's sites are numbered as they come in the structure. The real crystal's pattern can be another.", "The remaining notes are on the crystal's structure and ground state.", "r²SCAN can give a metal moments that are too large, or that the real one lacks, and can choose the wrong order."], "caution": "The crystal's structure or ground state is in some doubt; see the notes after the results.", "structure": {"cell": {"a": 2.854, "c": 19.152}, "sites": [["Ti", "2g", 0, 0, 0.0997], ["Ti", "2g", 0, 0, 0.2994], ["Pd", "1c", 0.5, 0.5, 0], ["Pd", "2h", 0.5, 0.5, 0.1993], ["Pd", "2h", 0.5, 0.5, 0.3925], ["Ag", "1b", 0, 0, 0.5]], "relaxed_in": "r²SCAN", "starting_structure": "a calculated one from the Alexandria database"}, "values": {"is_altermagnet": false, "largest_spin_moment_within_a_sphere_μB": 0.65}, "ground_state": {"method": "r²SCAN", "program": "dft", "energy_above_hull_meV_per_atom": 47, "magnetic_order": "antiferromagnetic", "kind_of_order_is_decided_in_this_method": false}, "notes_on_the_results": {"notes": ["It isn't an altermagnet, since a translation takes one spin's atoms to the other's, which makes the two spins' bands the same at every k-point. None of the orders that were searched is one.", "The remaining notes are on the crystal's structure and ground state.", "The magnetic order is undecided, since the lowest states are too close to rank with confidence."]}}